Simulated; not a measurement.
{"formula": "Sr2Cu6Zn3", "space_group": "R-3c", "property": "optical response and colour of a metal", "method": {"name": "r²SCAN", "program": "dft", "known_error": "In our tests on 21 metals, its reflectance near 633 nm missed the measured one by 4 percentage points in the median, but by 19 to 28 in copper, TiN and AuAl₂, and in an earlier test by 38 in VN."}, "notes": ["The spectrum is that of independent particles, without local fields or spin–orbit coupling. The free electrons' damping isn't calculated, but taken as 0.1 eV. The transitions between bands are smeared by 0.1 eV, and their lifetimes, which would smooth peaks and dips, are left out.", "A reflectance is a flat surface's at normal incidence, and the colour is that of its mirror reflection in daylight. They and ε are means over polarisations. The film is free-standing and has that mean ε, and the sunlight is AM1.5G. The sphere is far smaller than the wavelength, and a value for a range is a mean over photon energy.", "r²SCAN puts the filled d bands of Cu too high, so any transitions from them begin too low, in a true metal by some tenths of an eV.", "The lowest plasmon is taken as the first energy at which ε₁ rises through zero with an ε₂ under 2, or under 5 if that zero is sharp. The strongest peak of energy loss can lie far higher. Over 8 eV ε₁ often grazes zero, so the plasmon can be many eV wide, and another zero could have counted. Its energy hasn't been tested against measurement."], "values": {"unscreened_plasma_energy_of_free_electrons_eV": 4.77, "least_unscreened_plasma_energy_over_polarisations_eV": 4.68, "polarisation_of_plasmon_and_onset": "none, as they are those of the mean ε", "lowest_plasmon_eV": 11.01, "interband_onset_eV": null, "reflectance_percent": {"450 nm": 59, "550 nm": 68, "633 nm": 68, "650 nm": 68}, "permittivity_at_633_nm": {"ε1": -12, "ε2": 16}, "interband_ε2": {"0.5 eV": 79, "0.75 eV": 42, "1 eV": 27, "1.25 eV": 20, "1.5 eV": 21, "2 eV": 15, "3 eV": 7.3, "5 eV": 3.8}, "plasmonic_quality_−ε1/ε2_at_633_nm": 0.74, "colour_CIELAB": {"L*": 86, "a*": -2, "b*": 7, "C*": 7}, "sunlight_absorbed_by_an_opaque_piece_percent": 30, "daylight_through_a_10_nm_film_percent": 30, "width_of_hyperbolic_range_eV": 0.0, "absorption_of_a_small_sphere_in_water_um2_per_um3": {"400 to 700 nm": 23, "700 to 1350 nm": 4.9}, "mean_interband_ε2_from_800_to_2500_nm": 33}, "structure": {"cell": {"a": 7.993, "c": 20.436}, "sites": [["Sr", "12c", 0, 0, 0.0937], ["Cu", "36f", 0.0139, 0.3703, 0.3509], ["Zn", "18e", 0.1945, 0, 0.25]], "relaxed_in": "r²SCAN", "starting_structure": "a guess, made by putting other elements into another crystal's structure, and relaxing or resizing it with learned potentials"}, "ground_state": {"method": "r²SCAN", "program": "dft", "energy_above_hull_meV_per_atom": 59, "magnetic_order": "none"}, "notes_on_the_results": {"notes": ["The free electrons' plasma energy is 4.77 eV (4.7 across c and 4.9 along c). With the transitions between bands, the lowest plasmon lies at 11.01 eV, where the mean ε₁ rises through zero and ε₂, with the free electrons' part, is 1.1.", "The mean ε₂ of the transitions between bands is already over 1 at 0.3 eV, the lowest energy that is looked at, so no onset is given. A clear window, in which it stays under 1 just above the plasmon, is looked for only where the plasmon lies under 5 eV.", "At 633 nm, depending on the polarisation, it reflects 65% across c and 73% along c, a contrast of 8 points.", "The absorption of a small sphere of it in water has no strong, clear peak between 0.5 and 5 eV, but rises to 134 μm² per μm³ by 5 eV. The sphere's plasmon needs ε₁ near −3.5 and a small ε₂.", "From 7.35 eV to 7.44 eV, ε₁ is negative for one polarisation and positive for another. But to count as hyperbolic it has to be larger in size than ε₂ in both, and no such range is 0.05 eV wide. Within that stretch it comes nearest at 7.40 eV, where ε is −0.20 + 2.6i across c and 0.01 + 2.3i along c."]}, "run_times": {"this_property": ["r²SCAN single point with independent-particle optics (22 atoms, 196 k-points, 303 bands, k·p interpolation between the k-points): 1.9 min on 16 vCPUs (Intel Xeon)."]}}